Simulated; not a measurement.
{"formula": "Y2Co17H3", "space_group": "R-3m", "property": "magnetocrystalline anisotropy and orbital moments", "method": {"name": "r²SCAN with spin–orbit coupling, in the projected form, by second variation, summed by tetrahedra, without the spins' canting", "program": "dft", "known_error": "On 20 ferromagnetic metals in our tests, given their measured structures and orders, it had the measured easy direction for 16 and the anisotropy constant within a factor of two for 10, but another order can reverse its sign. r²SCAN has no unique form for spins that can tilt. On 60 random magnets with small cells, in the DFT code but with smearing, older PAW data and coarser k-meshes, the spin–orbit part in its multicollinear form, which we trust less, differed from the projected form's by a median of 21%, and had the other sign for 6."}, "notes": ["The anisotropy field is 2K/M, the magnetic hardness is √(K/μ₀M²), and the bound on the energy product is for a coercivity as large as that field.", "The anisotropy is for 0 K, and includes the dipolar energy. We haven't tested the orbital moments against measurements.", "An element's sites are numbered as they come in the structure.", "The remaining notes are on the crystal's structure and ground state.", "r²SCAN can give a metal moments that are too large, or that the real one lacks, and can choose the wrong order.", "r²SCAN puts the magnetic metals Cr, Fe and Co too low in energy beside many of their compounds, so this crystal's energy above the hull may be too high."], "structure": {"cell": {"a": 8.334, "c": 12.073}, "sites": [["Y", "6c", 0, 0, 0.3461], ["Co", "6c", 0, 0, 0.0955], ["Co", "9d", 0.5, 0, 0.5], ["Co", "18f", 0.2818, 0, 0], ["Co", "18h", 0.1639, 0.8361, 0.1824], ["H", "9e", 0.5, 0, 0]], "relaxed_in": "r²SCAN", "starting_structure": "a calculated one from the Materials Project"}, "values": {"anisotropy_constant_MJ_per_m3": 0.79, "anisotropy_energy_meV_per_magnetic_atom": 0.07, "easy_axis": "c", "direction_is_clear_of_the_k_point_error": true, "anisotropy_field_T": 1.5, "magnetic_hardness_parameter": 0.76, "bound_on_the_energy_product_kJ_per_m3": 346, "spin_magnetisation_T": 1.32, "orbital_moments_μB": {"spins along c": {"Y": -0.019, "Co1": 0.076, "Co2": 0.077, "Co3": 0.081, "Co4": 0.093}, "spins along a": {"Y": -0.018, "Co1": 0.091, "Co2": 0.073, "Co3": 0.072, "Co4": 0.087}}}, "ground_state": {"method": "r²SCAN", "program": "dft", "energy_above_hull_meV_per_atom": 90, "magnetic_order": "ferromagnetic"}, "notes_on_the_results": {"notes": ["Spin–orbit coupling is added to the collinear state by second variation. In r²SCAN the spin moments within atomic spheres are Y −0.16, Co1 1.93, Co2 1.96, Co3 1.72, Co4 1.66 μB.", "The easy axis is c. Spins at right angles to it, along a, cost 0.070 meV per magnetic atom more, so K = 0.79 MJ/m³, to within about 0.10 from the k-points and how they are summed.", "In meV per magnetic atom, the energy along a less that along c is made of +0.048 from spin–orbit coupling in second variation with smearing, +0.018 from removing the smearing and +0.004 from the dipolar fields between the atoms (without a sample's shape). Half the change in each element's spin–orbit energy is Y +0.000, Co +0.047, H +0.000. That splits what two elements cause together equally between them, and would add up to the first part if second order were exact.", "Orbital moments are means over a site's atoms, projected on orthogonalised (Löwdin) atomic orbitals, in second variation, and positive where parallel to the atom's spin.", "The dipolar part is summed over the spin density of the run without spin–orbit coupling. It leaves out each atom's field on itself, taking an atom to be all the points that lie nearest to it.", "In its projected form, r²SCAN sees the spin density only along the direction that is being tested, so a tilt of the spins away from that direction has no exchange field. Symmetry lets the spins cant when they lie along some of these directions. The projected form leaves out the energy of that canting, which can exceed the whole anisotropy, and reverse its sign.", "The finest k-mesh has 4,725 points. The directions' energies are summed on it by tetrahedra, which have no smearing but converge more slowly with the k-mesh. The density, the spin and orbital moments and the elements' shares have a Gaussian smearing of 0.1 eV. The PAW data and the cutoff, of 561 eV, are the defaults of the DFT code."]}, "run_times": {"this_property": ["r²SCAN single point (22 atoms, 175 k-points, spin-polarised): 2.4 min on 8 vCPUs (Intel Xeon).", "NumPy and SciPy, dipolar sum over the spin density: 20 s on 8 vCPUs (Intel Xeon).", "r²SCAN single point with force-theorem magnetic anisotropy, continued from the converged state, 2 runs (22 atoms, 175 k-points, spin-polarised): 15 min (1,400-point k-mesh for the non-self-consistent bands) and 21 min (4,725-point k-mesh for the non-self-consistent bands) on 8 vCPUs (Intel Xeon).", "Together these used 5.2 vCPU-hours."]}}